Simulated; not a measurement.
{"formula": "C12H18Cl4N2OZn", "space_group": "P-1", "property": "electric field gradients and quadrupole couplings", "method": {"name": "r²SCAN+rVV10", "program": "dft", "known_error": "In our tests on 74 crystals, 83 quadrupole couplings of various elements lay typically 10% from the measured ones, and within 25% four times in five, though small ones can be far off."}, "notes": ["The gradients are for atoms at rest. Vzz is the tensor's principal value of largest size. A coupling is the size of eQVzz/h, for the isotope's tabulated quadrupole moment Q (Stone, IAEA, INDC(NDS)-0833, 2021). A site's number counts its element's sites in the structure's order.", "Our tests had no ²H, and no ¹⁴N in a molecule. Where water or a CH₃, NH₃ or NH₄ group turns, a measured coupling is an average, and can be far smaller.", "The remaining notes are on the crystal's structure and ground state.", "In a crystal of molecules, the gap in r²SCAN+rVV10 was typically 35 to 45% narrower than by G₀W₀ in our tests."], "caution": "Some of these results are doubtful; see the notes after them.", "structure": {"cell": {"a": 7.467, "b": 9.683, "c": 12.9, "alpha": 94.44, "beta": 106.76, "gamma": 110.72}, "sites": [["N", "2i", 0.1242, 0.4747, 0.1768], ["N", "2i", 0.162, 0.0783, 0.8218], ["H", "2i", 0.0285, 0.5681, 0.8727], ["H", "2i", 0.0087, 0.0088, 0.796], ["H", "2i", 0.1042, 0.4126, 0.3724], ["H", "2i", 0.143, 0.9631, 0.6244], ["H", "2i", 0.2013, 0.5248, 0.1255], ["H", "2i", 0.1612, 0.385, 0.197], ["H", "2i", 0.2, 0.1484, 0.8962], ["H", "2i", 0.1931, 0.5992, 0.5422], ["H", "2i", 0.2364, 0.1057, 0.482], ["H", "2i", 0.2345, 0.0045, 0.8349], ["H", "2i", 0.2449, 0.7726, 0.1967], ["H", "2i", 0.2592, 0.7291, 0.0194], ["H", "2i", 0.2911, 0.3782, 0.8381], ["H", "2i", 0.3074, 0.8697, 0.5387], ["H", "2i", 0.3299, 0.9572, 0.3644], ["H", "2i", 0.3622, 0.6243, 0.992], ["H", "2i", 0.3577, 0.3824, 0.5186], ["H", "2i", 0.3804, 0.5194, 0.6963], ["Zn", "2i", 0.3936, 0.1616, 0.1529], ["C", "2i", 0.1542, 0.5319, 0.3719], ["C", "2i", 0.1709, 0.5832, 0.2763], ["C", "2i", 0.1954, 0.0848, 0.6388], ["C", "2i", 0.2138, 0.1635, 0.7382], ["C", "2i", 0.2033, 0.6366, 0.4663], ["C", "2i", 0.2326, 0.7347, 0.2722], ["C", "2i", 0.2472, 0.1649, 0.5597], ["C", "2i", 0.2666, 0.7894, 0.464], ["C", "2i", 0.2784, 0.319, 0.7599], ["C", "2i", 0.2802, 0.8382, 0.367], ["C", "2i", 0.3145, 0.321, 0.5802], ["C", "2i", 0.3287, 0.3977, 0.6798], ["O", "2i", 0.2408, 0.6233, 0.007], ["Cl", "2i", 0.205, 0.9316, 0.044], ["Cl", "2i", 0.2617, 0.205, 0.2846], ["Cl", "2i", 0.2763, 0.794, 0.7737], ["Cl", "2i", 0.3587, 0.3334, 0.0448]], "relaxed_in": "r²SCAN+rVV10", "starting_structure": "a measured one from the Crystallography Open Database"}, "values": {"sites": {"N1": {"Vzz_1e21_V_per_m2": 2.2, "asymmetry": 0.35, "isotope": "14N", "quadrupole_coupling_size_MHz": 1.09, "highest_NQR_line_MHz": 0.912}, "N2": {"Vzz_1e21_V_per_m2": 1.99, "asymmetry": 0.14, "isotope": "14N", "quadrupole_coupling_size_MHz": 0.985, "highest_NQR_line_MHz": 0.773}, "H1": {"Vzz_1e21_V_per_m2": 2.55, "asymmetry": 0.07, "isotope": "2H", "quadrupole_coupling_size_MHz": 0.176, "highest_NQR_line_MHz": 0.135}, "H2": {"Vzz_1e21_V_per_m2": 2.75, "asymmetry": 0.04, "isotope": "2H", "quadrupole_coupling_size_MHz": 0.19, "highest_NQR_line_MHz": 0.145}, "H3": {"Vzz_1e21_V_per_m2": 2.84, "asymmetry": 0.08, "isotope": "2H", "quadrupole_coupling_size_MHz": 0.197, "highest_NQR_line_MHz": 0.151}, "H4": {"Vzz_1e21_V_per_m2": 2.84, "asymmetry": 0.08, "isotope": "2H", "quadrupole_coupling_size_MHz": 0.196, "highest_NQR_line_MHz": 0.151}, "H5": {"Vzz_1e21_V_per_m2": 2.6, "asymmetry": 0.06, "isotope": "2H", "quadrupole_coupling_size_MHz": 0.18, "highest_NQR_line_MHz": 0.138}, "H6": {"Vzz_1e21_V_per_m2": 2.9, "asymmetry": 0.04, "isotope": "2H", "quadrupole_coupling_size_MHz": 0.2, "highest_NQR_line_MHz": 0.152}, "H7": {"Vzz_1e21_V_per_m2": 2.77, "asymmetry": 0.04, "isotope": "2H", "quadrupole_coupling_size_MHz": 0.191, "highest_NQR_line_MHz": 0.145}, "H8": {"Vzz_1e21_V_per_m2": 2.86, "asymmetry": 0.05, "isotope": "2H", "quadrupole_coupling_size_MHz": 0.198, "highest_NQR_line_MHz": 0.151}, "H9": {"Vzz_1e21_V_per_m2": 2.88, "asymmetry": 0.05, "isotope": "2H", "quadrupole_coupling_size_MHz": 0.199, "highest_NQR_line_MHz": 0.152}, "H10": {"Vzz_1e21_V_per_m2": 2.76, "asymmetry": 0.03, "isotope": "2H", "quadrupole_coupling_size_MHz": 0.191, "highest_NQR_line_MHz": 0.144}, "H11": {"Vzz_1e21_V_per_m2": 2.81, "asymmetry": 0.08, "isotope": "2H", "quadrupole_coupling_size_MHz": 0.194, "highest_NQR_line_MHz": 0.149}, "H12": {"Vzz_1e21_V_per_m2": 3.65, "asymmetry": 0.11, "isotope": "2H", "quadrupole_coupling_size_MHz": 0.252, "highest_NQR_line_MHz": 0.196}, "H13": {"Vzz_1e21_V_per_m2": 2.85, "asymmetry": 0.07, "isotope": "2H", "quadrupole_coupling_size_MHz": 0.197, "highest_NQR_line_MHz": 0.151}, "H14": {"Vzz_1e21_V_per_m2": 2.89, "asymmetry": 0.05, "isotope": "2H", "quadrupole_coupling_size_MHz": 0.2, "highest_NQR_line_MHz": 0.152}, "H15": {"Vzz_1e21_V_per_m2": 2.82, "asymmetry": 0.06, "isotope": "2H", "quadrupole_coupling_size_MHz": 0.195, "highest_NQR_line_MHz": 0.149}, "H16": {"Vzz_1e21_V_per_m2": 3.68, "asymmetry": 0.11, "isotope": "2H", "quadrupole_coupling_size_MHz": 0.254, "highest_NQR_line_MHz": 0.198}, "H17": {"Vzz_1e21_V_per_m2": 2.88, "asymmetry": 0.05, "isotope": "2H", "quadrupole_coupling_size_MHz": 0.199, "highest_NQR_line_MHz": 0.152}, "H18": {"Vzz_1e21_V_per_m2": 2.85, "asymmetry": 0.06, "isotope": "2H", "quadrupole_coupling_size_MHz": 0.197, "highest_NQR_line_MHz": 0.151}, "Zn": {"Vzz_1e21_V_per_m2": 1.81, "asymmetry": 0.71, "isotope": "67Zn", "quadrupole_coupling_size_MHz": 5.34, "highest_NQR_line_MHz": 1.48}, "C1": {"Vzz_1e21_V_per_m2": 2.74, "asymmetry": 0.23}, "C2": {"Vzz_1e21_V_per_m2": -3.28, "asymmetry": 0.67}, "C3": {"Vzz_1e21_V_per_m2": 2.68, "asymmetry": 0.22}, "C4": {"Vzz_1e21_V_per_m2": -3.27, "asymmetry": 0.71}, "C5": {"Vzz_1e21_V_per_m2": 3.14, "asymmetry": 0.08}, "C6": {"Vzz_1e21_V_per_m2": 2.71, "asymmetry": 0.2}, "C7": {"Vzz_1e21_V_per_m2": 3.13, "asymmetry": 0.08}, "C8": {"Vzz_1e21_V_per_m2": 3.1, "asymmetry": 0.09}, "C9": {"Vzz_1e21_V_per_m2": 2.75, "asymmetry": 0.24}, "C10": {"Vzz_1e21_V_per_m2": 3.06, "asymmetry": 0.09}, "C11": {"Vzz_1e21_V_per_m2": 3.13, "asymmetry": 0.07}, "C12": {"Vzz_1e21_V_per_m2": 3.12, "asymmetry": 0.09}, "O": {"Vzz_1e21_V_per_m2": -12.7, "asymmetry": 0.89, "isotope": "17O", "quadrupole_coupling_size_MHz": 7.86, "highest_NQR_line_MHz": 2.12}, "Cl1": {"Vzz_1e21_V_per_m2": 10.7, "asymmetry": 0.05, "Vzz_axis": "towards a neighbouring Zn", "isotope": "35Cl", "quadrupole_coupling_size_MHz": 21.1, "highest_NQR_line_MHz": 10.6}, "Cl2": {"Vzz_1e21_V_per_m2": 8.41, "asymmetry": 0.3, "Vzz_axis": "towards a neighbouring Zn", "isotope": "35Cl", "quadrupole_coupling_size_MHz": 16.6, "highest_NQR_line_MHz": 8.43}, "Cl3": {"Vzz_1e21_V_per_m2": 10.2, "asymmetry": 0.24, "Vzz_axis": "towards a neighbouring Zn", "isotope": "35Cl", "quadrupole_coupling_size_MHz": 20.2, "highest_NQR_line_MHz": 10.2}, "Cl4": {"Vzz_1e21_V_per_m2": 7.59, "asymmetry": 0.1, "Vzz_axis": "towards a neighbouring Zn", "isotope": "35Cl", "quadrupole_coupling_size_MHz": 15.0, "highest_NQR_line_MHz": 7.51}}}, "ground_state": {"method": "r²SCAN+rVV10", "program": "dft", "energy_above_hull_meV_per_atom": 114, "magnetic_order": "none"}, "notes_on_the_results": {"notes": ["By Löwdin's projections, Cl1's p orbital along the axis of Vzz holds 1.80 electrons, and the two across it 1.95 each on average; Cl2's p orbital along the axis of Vzz holds 1.83 electrons, and the two across it 1.92 each on average; Cl3's p orbital along the axis of Vzz holds 1.81 electrons, and the two across it 1.95 each on average. These counts move charge from anions to cations, so they compare only between sites with like neighbours, and to about 0.03 electron. In our tests an imbalance of under 0.2 electron followed the gradient poorly.", "Where the asymmetry is near 1, Vzz's sign and axis say little."]}, "run_times": {"this_property": ["r²SCAN+rVV10 single point with electric field gradients (76 atoms, 60 k-points): 26 s on 16 vCPUs (AMD EPYC).", "r²SCAN+rVV10 single point (76 atoms, 60 k-points): 38 s on 16 vCPUs (AMD EPYC).", "Together these used 17 vCPU-minutes."]}}